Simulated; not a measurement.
{"formula": "SrBi2IrO6", "space_group": "P2_1/c", "property": "Mössbauer parameters", "of": {"nucleus": "193Ir"}, "method": {"name": "r²SCAN", "program": "dft", "known_error": "These runs use the DFT code's usual PAW data, as the ground state did."}, "notes": ["The hyperfine field rests on the calculated magnetic order, leaves out its orbital and dipolar parts, which can be as large, and isn't given as a value. It has hardly been tested at this nucleus, and may be several times off.", "Spin–orbit coupling is left out, which can move the gradients at and beside Bi and Ir. In our tests it moved some heavy elements' by next to nothing, and Bi's in Bi₂Se₃ by over half.", "The gradients are those of the magnetic state, whose order, uneven filling of the orbitals or slight distortion can give a site a gradient or an asymmetry that the structure's symmetry forbids.", "The gradient at Ir depends on how its open d shell is filled, which spin–orbit coupling, left out here, can change. In our tests on four salts of Fe with nearly degenerate d orbitals, the splittings were mostly 1.6 to 3 times too large.", "The remaining notes are on the crystal's structure and ground state.", "The magnetic orders were compared without spin–orbit coupling, which is strong on Ir, and can change which is lowest.", "r²SCAN can choose the wrong magnetic order, or give one to a crystal that really has none."], "caution": "The crystal's structure or ground state is in some doubt; see the notes after the results.", "values": {"sites": {"Ir": {"isomer_shift_mm_per_s": -0.97, "quadrupole_splitting_mm_per_s": -3.38, "Vzz_1e21_V_per_m2": -21.8, "asymmetry": 0.2, "Vzz_axis": "towards a neighbouring O", "contact_hyperfine_field_T": null}}}, "structure": {"cell": {"a": 5.643, "b": 6.397, "c": 9.87, "beta": 123.76}, "sites": [["Sr", "2a", 0, 0, 0], ["Bi", "4e", 0.2244, 0.0568, 0.7179], ["Ir", "2d", 0.5, 0, 0.5], ["O", "4e", 0.1673, 0.0954, 0.2843], ["O", "4e", 0.1916, 0.6494, 0.0125], ["O", "4e", 0.4109, 0.2315, 0.6014]], "relaxed_in": "r²SCAN", "starting_structure": "a calculated one from the Alexandria database"}, "ground_state": {"method": "r²SCAN", "program": "dft", "energy_above_hull_meV_per_atom": 65, "magnetic_order": "antiferromagnetic"}, "notes_on_the_results": {"notes": ["The parameters are for atoms at rest. Velocities are for the γ ray of 73 keV. The splitting has the sign of eQVzz, for the ground level's tabulated quadrupole moment Q of +751 mb (Stone, IAEA, INDC(NDS)-0833, 2021).", "At Ir the calculation gives a contact hyperfine field of size 32.4 T.", "By Löwdin's projections in the DFT code, Ir's d orbitals hold 7.01 electrons, and dxy + dx²−y² − (dxz + dyz)/2 − dz² is −0.50, with z along the axis of Vzz. These counts move charge from anions to cations, so they compare only between sites with like neighbours, and to about 0.03 electron. A positive imbalance makes Vzz more positive, but uneven p orbitals, which aren't counted, often outweigh it.", "The isomer shift is against Ir metal, from the density at the nucleus by a straight line that is fitted to the measured shifts of 7 sites. So few sites make the known error itself unsure, and five of them are complex ions, which we calculated in salts of our own choice.", "The remaining notes are on the crystal's structure and ground state.", "Without a U, the gap in r²SCAN of a compound with moments on an open d shell can be several times too narrow.", "We don't give the band gap with spin–orbit coupling, which is in doubt."]}, "run_times": {"this_property": ["r²SCAN single point with electric field gradients (40 atoms, 72 k-points, spin-polarised): 1.7 min on 16 vCPUs (Intel Xeon).", "r²SCAN single point (40 atoms, 72 k-points, spin-polarised): 1.9 min on 16 vCPUs (AMD EPYC).", "Together these used 59 vCPU-minutes."]}}